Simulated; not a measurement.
{"material": "amorphous Fe₆₄B₂₆Ta₁₀", "nominal_atomic_percent": {"B": 26.0, "Fe": 64.0, "Ta": 10.0}, "how_its_cells_were_made": "The learned potential PET-OMat-S 1.0 cooled 4 melts of about 100 atoms (starting temperature 3300 to 3800 K) at 91 to 110 K/ps, with its pressure corrected to DFT's, to 45% of their starting temperature, and then to 300 K in a few ps. VASP, in r²SCAN at one k-point, with collinear spin from a ferromagnetic start, then relaxed each glass's atoms and volume at 0 K. So fast a quench leaves more disorder than a real glass has, and the composition may really crystallise or unmix.", "cell": "Number 3 of 4. One cell's values scatter about the glass's.", "atoms_in_the_cell": {"B": 26, "Fe": 64, "Ta": 10}, "structure": {"method": "A learned potential's quench, relaxed in r²SCAN by VASP.", "cubic_cell_side_angstrom": 10.231, "positions_angstrom": {"B": [[8.96, 9.22, 3.17], [6.47, 2.8, 6.94], [6.31, 0.96, 1.89], [1.23, 8.95, 1.26], [0.24, 7.55, 1.28], [9.72, 6.01, 3.89], [3.42, 0.34, 8.24], [7.28, 9.38, 7.76], [6.68, 5.78, 2.55], [1.96, 5.28, 6.4], [3.33, 6.39, 7.14], [4.74, 7.51, 7.81], [1.6, 3.14, 8.87], [7.38, 6.14, 7.38], [9.57, 0.38, 2.28], [2.99, 7.2, 4.13], [7.56, 7.93, 0.59], [7.56, 2.6, 9.95], [0.65, 8.46, 7.15], [3.66, 3.71, 3.87], [0.42, 4.32, 9.56], [8.52, 1.35, 5.29], [4.57, 0.39, 9.58], [1.21, 1.82, 4.35], [4.34, 3.59, 9.66], [3.92, 6.56, 0.84]], "Fe": [[1.76, 3.39, 2.97], [5.28, 10.02, 3.99], [0.53, 3.86, 7.29], [5.58, 2.07, 0.21], [5.78, 7.25, 1.33], [3.31, 1.61, 4.23], [7.45, 5.73, 0.63], [9.22, 6.96, 10.04], [4.85, 2.0, 8.01], [9.07, 9.96, 6.69], [5.27, 9.52, 7.91], [7.11, 3.07, 4.89], [1.13, 2.89, 0.71], [2.08, 7.14, 0.45], [1.46, 5.61, 4.23], [6.87, 9.2, 2.32], [7.73, 1.15, 3.4], [5.53, 4.57, 3.73], [8.94, 5.23, 8.57], [4.21, 5.95, 9.09], [9.68, 2.42, 2.29], [4.36, 8.34, 9.84], [8.9, 3.89, 0.46], [9.64, 2.32, 9.11], [5.17, 4.88, 0.99], [4.4, 0.4, 1.46], [4.13, 0.3, 6.09], [9.75, 8.06, 5.03], [7.07, 1.14, 8.56], [0.34, 0.6, 0.4], [10.04, 5.87, 6.15], [4.09, 8.06, 5.87], [8.44, 7.25, 2.59], [6.89, 3.22, 1.79], [7.61, 9.13, 4.71], [9.93, 0.4, 4.23], [8.47, 2.28, 7.06], [6.68, 7.35, 8.94], [0.3, 1.75, 6.19], [0.58, 8.52, 9.41], [8.87, 7.63, 7.53], [3.67, 5.49, 5.16], [1.06, 7.84, 3.16], [9.16, 9.04, 1.14], [2.58, 9.8, 10.18], [1.84, 7.28, 5.86], [2.12, 3.52, 5.36], [4.71, 3.13, 5.76], [3.0, 1.93, 9.76], [3.74, 2.99, 1.73], [8.81, 9.71, 9.11], [6.52, 0.76, 6.06], [7.93, 4.39, 6.65], [8.12, 1.08, 0.83], [3.29, 5.55, 2.58], [5.44, 5.73, 6.69], [8.38, 4.63, 2.81], [2.78, 8.46, 7.92], [3.31, 4.17, 7.76], [6.43, 9.69, 0.05], [5.38, 2.15, 3.4], [2.62, 4.66, 0.12], [2.63, 1.97, 7.0], [6.47, 7.97, 6.47]], "Ta": [[0.4, 5.32, 1.73], [5.43, 7.3, 3.9], [7.65, 6.07, 4.9], [9.68, 3.58, 4.65], [1.76, 9.79, 5.35], [6.45, 4.22, 8.84], [3.47, 8.49, 2.27], [1.83, 0.77, 2.38], [1.06, 0.41, 8.13], [1.22, 6.26, 8.37]]}}, "density": {"method": "The volume that VASP's r²SCAN gave after the learned potential's quench.", "known_error": "Against 31 measured amorphous metals it was 3% high on average, and its root-mean-square error in a change was 9%.", "g_per_cm3": 8.78}}